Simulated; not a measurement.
{"formula": "Cs3Sr2PaTe6", "space_group": "C2/m", "property": "orbital make-up of the electronic states", "method": {"name": "r²SCAN+rVV10, with Löwdin's projections of the states", "program": "our DFT code", "known_error": "In our tests on 61 crystals, our DFT code and VASP agreed within 0.05 eV on a centre and 1 point on a share nine times in ten, but another choice of orbitals often changes a share by 10 to 60% of itself, and typically moves a centre by 0.1 eV, or by 0.3 for an early metal's d and 0.7 for a metal's p."}, "notes": ["Our DFT code projects the states on free atoms' orbitals, made orthogonal by Löwdin's method, and our own script averages over energy, so counts and shares are approximate.", "A shell's centre is the mean energy of the middle 80% of its filled states, over all its element's atoms, and its marks are the means around their 10% and 90% points. Its count includes its share of the bonds, so a formally empty shell has one too.", "Energies are from the valence-band top, and states are counted down to −12 eV, or −17 for Cs 5p, Pa 6d, Te 5s and Te 5p. A shell may have gaps between its marks, so its centre is a mean and needn't be a level. Weight in a distant band can pull a mark far out, and the centre too.", "In reality the 5f states of Pa are much changed by spin–orbit coupling and by correlation, which are left out, so their figures are only a rough guide.", "The shares of the highest filled and the lowest empty state are means over any states that are degenerate with them. Those within 0.3 eV can differ, since a flatter band nearby can outweigh that state.", "The rest of the states lies in shells that aren't named, such as most elements' outer s, or in no orbital, as between the atoms. Most metals' empty p shells aren't projected on, so their neighbours' counts and shares take in part of that weight.", "The empty d shell of Sr is projected on for the shares, and not for the counts.", "The empty d shell of Cs isn't projected on, so the other atoms' shares take in part of that weight.", "The d shells of Sr and Pa are wide enough to take in part of the neighbours' states, so their weight in the filled states can be too high.", "These states are calculated without spin–orbit coupling, which would split Cs 5p and Te 5p.", "The remaining notes are on the crystal's structure and ground state.", "Few compounds of Pa have been made, so a missing competing phase is likelier than usual.", "The gap in r²SCAN+rVV10 is typically 20 to 30% too narrow, by our tests.", "With spin–orbit coupling a gap in r²SCAN+rVV10 is usually too narrow, so it needn't be nearer the real one than the gap without."], "values": {"filled_shells": {"Cs 5p": {"electrons_per_atom": 6.0, "centre_eV": -8.15, "lower_mark_eV": -8.5, "upper_mark_eV": -8.0}, "Pa 6d": {"electrons_per_atom": 2.8, "centre_eV": null, "lower_mark_eV": null, "upper_mark_eV": -1.2}, "Pa 5f": {"electrons_per_atom": 1.7, "centre_eV": -0.49, "lower_mark_eV": -1.1, "upper_mark_eV": -0.2}, "Te 5s": {"electrons_per_atom": 1.8, "centre_eV": -9.54, "lower_mark_eV": -9.9, "upper_mark_eV": -8.7}, "Te 5p": {"electrons_per_atom": 4.9, "centre_eV": -0.97, "lower_mark_eV": -2.0, "upper_mark_eV": -0.2}}, "shares_within_0.3_eV_of_the_valence_band_top_percent": {"Te 5p": 85, "Pa 5f": 7, "Sr 4d": 5, "the rest": 3}, "shares_within_0.3_eV_of_the_conduction_band_bottom_percent": {"Pa 5f": 93, "Te 5p": 4, "Sr 4d": 1, "the rest": 2}, "shares_of_the_highest_filled_state_percent": {"Te 5p": 94, "Sr 4d": 2, "the rest": 4}, "shares_of_the_lowest_empty_state_percent": {"Pa 5f": 98, "Sr 4d": 1, "the rest": 1}}, "structure": {"cell": {"a": 8.172, "b": 14.11, "c": 9.209, "beta": 107.04}, "sites": [["Cs", "2a", 0, 0, 0], ["Cs", "4g", 0, 0.3228, 0], ["Sr", "4h", 0, 0.1652, 0.5], ["Pa", "2d", 0, 0.5, 0.5], ["Te", "4i", 0.2635, 0, 0.7008], ["Te", "8j", 0.2176, 0.3471, 0.6954]], "relaxed_in": "r²SCAN+rVV10", "starting_structure": "a calculated one from the Alexandria database"}, "ground_state": {"method": "r²SCAN+rVV10", "program": "our DFT code", "energy_above_hull_meV_per_atom": 0, "magnetic_order": "none"}, "notes_on_the_results": {"notes": ["Part of Pa 6d lies far down, among the s bands, which pull its lower mark down to −9.6 eV, and can pull its centre too, which comes out at −2.55 eV, so neither is given as a value.", "The highest energy at which Cs 5p holds most of the states is −7.77 eV, and the next band begins 5.30 eV above that."]}, "run_times": {"this_property": ["Our DFT code, r²SCAN+rVV10 single point with density of states, 2 runs (12 atoms, 48 k-points, 448-point k-mesh for the density of states): 35 to 37 s each on 16 vCPUs (AMD EPYC).", "Of these, the runs added for the analysis of the shells (methods run: r²SCAN+rVV10) used 9.3 vCPU-minutes.", "Of these, the runs added for the analysis of the band edges (methods run: r²SCAN+rVV10) used 9.9 vCPU-minutes.", "A calculation may also rest on runs that weren't added for it."]}}